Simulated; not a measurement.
{"formula": "C6H4N2O", "space_group": "P2_1/c", "property": "relaxed structure and formation energy", "method": {"name": "r²SCAN+rVV10", "program": "dft", "known_error": "On molecular and organic crystals with hydrogen in our tests, none with a Hubbard U, it put 14 formation energies 0.1 eV per atom below their measured enthalpies, and made volumes 5% too small, on average. Its competing phases and elements may have used any of our builds. Put on one zero, their energies agreed within 0.13 meV per atom in nine of ten, but about one magnetic run in fifty ended in another state."}, "notes": ["The hull is built from a list of measured and predicted phases of these elements, in the same method. Most of those were relaxed by a learned potential and then loosely by DFT, which in a few left the potential's cell as it was.", "The formation energy leaves out zero-point energy, which matters with so much hydrogen.", "The cohesive energy is relative to free atoms, and not to free molecules.", "An organic compound can lie far above the hull and still keep, since its bonds change only over high barriers.", "The groups are judged by their atoms' distances, and leave out bonds to metals.", "A label such as C1 counts that element's sites, in the structure's order.", "The formation energy is relative to graphite, H₂ molecules, O₂ molecules and N₂ molecules.", "Our list of phases has no other structure of this formula, so none was compared.", "In a crystal of molecules, the gap in r²SCAN+rVV10 was typically 35 to 45% narrower than by G₀W₀ in our tests."], "values": {"formation_energy_eV_per_atom": 0.07, "energy_above_hull_meV_per_atom": 423, "cohesive_energy_eV_per_atom": 5.16, "band_gap_eV": 2.63, "gap_is_direct": false, "least_direct_gap_eV": 2.69, "density_g_per_cm3": 1.53, "volume_Å3_per_atom": 10.0, "magnetic_order": "none", "covalent_groups_of_non_metals_per_formula_unit": {"C6H4N2O": 1}, "dimensions_of_bonding": 0, "is_polar": false, "nearest_neighbours_Å": {"C–H": 1.08, "C–N": 1.16, "O–N": 1.28, "C–C": 1.37}, "neighbours": {"C1": "1 N at 1.16 Å and 1 C at 1.42 Å (N–C–C 179°)", "C2": "3 C (2 at 1.40 and 1 at 1.42 Å)", "C3 and C4": "1 H at 1.08 Å and 2 C at 1.37 to 1.40 Å (C–C–C 119 to 120°)", "C5 and C6": "1 H at 1.08 Å, 1 N at 1.36 to 1.37 Å and 1 C at 1.37 Å (N–C–C 121°)", "H1, H2, H3 and H4": "1 C at 1.08 Å", "O": "1 N at 1.28 Å", "N1": "1 C at 1.16 Å", "N2": "1 O at 1.28 Å and 2 C at 1.36 and 1.37 Å"}, "lowest_mixture_of_other_formulas": [{"formula": "NH4CH2O2N", "space_group": "Ibam", "share_of_atoms": 0.423, "formation_energy_eV_per_atom": -0.731, "structure_is_from": "the Materials Project"}, {"formula": "C", "share_of_atoms": 0.385}, {"formula": "C3H6N6", "space_group": "P2_1/c", "share_of_atoms": 0.192, "formation_energy_eV_per_atom": -0.23}], "energy_above_that_mixture_meV_per_atom": 423}, "measured": ["Measured at 295 K: a = 7.874 Å, b = 6.058 Å, c = 11.628 Å and β = 91.97° (Moreno-Fuquen et al., Acta Crystallographica E, 2012; COD 2236314). The relaxed volume is 6.2% smaller. In the measured cell, the relaxed fractional coordinates put every atom but H within 0.08 Å of its measured place, and every H within 0.25 Å. A measured place of H is often rough, above all where it was found with X-rays, which hardly see H and put it too near the atom that it is bonded to.", "Measured: volume 10.66 Å³/atom (295 K, diffraction)."], "structure": {"cell": {"a": 7.708, "b": 5.955, "c": 11.332, "beta": 88.79}, "sites": [["C", "4e", 0.0913, 0.2287, 0.3915], ["C", "4e", 0.1876, 0.112, 0.956], ["C", "4e", 0.2355, 0.158, 0.0719], ["C", "4e", 0.2348, 0.5942, 0.4055], ["C", "4e", 0.3264, 0.4995, 0.6338], ["C", "4e", 0.3255, 0.7469, 0.4707], ["H", "4e", 0.2016, 0.1845, 0.6143], ["H", "4e", 0.2007, 0.6348, 0.3158], ["H", "4e", 0.372, 0.0255, 0.2223], ["H", "4e", 0.3717, 0.5924, 0.9381], ["O", "4e", 0.4511, 0.6518, 0.1444], ["N", "4e", 0.0123, 0.0974, 0.3398], ["N", "4e", 0.3697, 0.7011, 0.5842]], "relaxed_in": "r²SCAN+rVV10", "before_relaxation": {"source": "a measured one from the Crystallography Open Database", "space_group": "P2_1/c", "cell": {"a": 7.874, "b": 6.058, "c": 11.628, "beta": 91.97}, "sites": [["C", "4e", 0.0942, 0.2282, 0.3948], ["C", "4e", 0.191, 0.1108, 0.9593], ["C", "4e", 0.2357, 0.1471, 0.0739], ["C", "4e", 0.2401, 0.5848, 0.4086], ["C", "4e", 0.3265, 0.5094, 0.6345], ["C", "4e", 0.3305, 0.7377, 0.472], ["H", "4e", 0.2042, 0.2225, 0.6095], ["H", "4e", 0.2115, 0.6123, 0.3317], ["H", "4e", 0.3574, 0.0162, 0.2112], ["H", "4e", 0.364, 0.6317, 0.9374], ["O", "4e", 0.4555, 0.6501, 0.1435], ["N", "4e", 0.0166, 0.0985, 0.3443], ["N", "4e", 0.3718, 0.7012, 0.5842]]}}, "notes_on_the_results": {"notes": ["DFT reaches this structure both by itself and after a learned potential has taken the relaxation's first steps. No distortion of lower symmetry was looked for, except any that an order of spins or orbitals brings, so the crystal may be unstable against one.", "Its volume ends 6% smaller than in the measured structure from which it began. The calculation leaves out thermal and zero-point expansion.", "The strongest bonds, judged by their lengths, form separate C₆H₄ON₂ groups, and the shortest contact between those is H–O at 2.19 Å. Between atoms other than H it is C–O at 3.20 Å.", "The relaxed crystal is itself among the listed phases, and the Materials Project or the COD lists a sample in its space group.", "No moments survive from a start with parallel spins.", "The band gap is indirect, from Γ to a point near k = (0, 0.44, 0). The least direct gap lies at a point near k = (0, 0.33, 0). Here k is in the reciprocal axes of the conventional cell."]}, "run_times": {"relaxation_and_ground_state": ["The learned potential PET-MAD, first guess at the structure, which DFT may not use (52 atoms): 50 s on 4 vCPUs (AMD EPYC).", "r²SCAN+rVV10 single point, 2 runs (52 atoms, 18 k-points, spin-polarised): 25 to 32 s each on 4 vCPUs (Intel Xeon).", "r²SCAN+rVV10 relaxation, 3 runs (52 atoms): from 15 s (12 k-points, 8 steps) to 23 s (18 k-points, 13 steps) on 16 vCPUs, summing to 58 s.", "r²SCAN+rVV10 relaxation (52 atoms, 18 k-points, 10 steps): 54 s on 4 vCPUs (AMD EPYC).", "r²SCAN+rVV10 single point with band energies (52 atoms, 18 k-points, bands at 71 k-points): 21 s on 16 vCPUs (AMD EPYC).", "r²SCAN+rVV10 single point with band energies (52 atoms, 18 k-points, bands at 21 k-points): 3 s on one H100 GPU.", "r²SCAN+rVV10 single point with band energies (52 atoms, 18 k-points, bands at 10 k-points): 34 s on 4 vCPUs (Intel Xeon Platinum 8124M).", "Together these used 34 vCPU-minutes and 3 s of an H100."]}}